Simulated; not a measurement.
{"material": "amorphous In₅₅Zn₂₆W₁₉ oxide", "nominal_atomic_percent": {"In": 20.72, "O": 62.34, "W": 7.16, "Zn": 9.79}, "how_its_cells_were_made": "The learned potential PET-MAD-S 1.6 cooled 6 melts of about 98 atoms (starting temperature 3000 to 3500 K) at 65 to 77 K/ps, with its pressure corrected to DFT's, to 45% of their starting temperature, and then to 300 K in a few ps. VASP, in r²SCAN+rVV10 without spin, then relaxed each glass's atoms and volume at 0 K. Springs kept the hot anions from pairing. So fast a quench leaves more disorder than a real glass has, and the composition may really crystallise or unmix.", "cell": "Number 6 of 6. One cell's values scatter about the glass's.", "atoms_in_the_cell": {"In": 20, "O": 61, "W": 7, "Zn": 10}, "structure": {"method": "A learned potential's quench, last relaxed in r²SCAN+rVV10 by our DFT code.", "cubic_cell_side_angstrom": 10.936, "positions_angstrom": {"In": [[1.56, 8.47, 4.0], [7.72, 8.12, 6.56], [10.29, 2.26, 7.11], [4.53, 7.64, 6.55], [7.27, 0.9, 5.45], [10.77, 8.59, 8.36], [1.42, 1.71, 4.36], [7.15, 2.85, 8.71], [3.05, 2.97, 8.95], [4.81, 2.26, 3.14], [8.39, 8.94, 10.86], [1.94, 2.37, 1.04], [5.13, 4.7, 0.27], [9.33, 6.77, 2.6], [5.41, 3.98, 6.08], [5.5, 8.18, 9.78], [0.64, 4.93, 7.86], [7.66, 6.01, 8.89], [2.5, 10.44, 9.71], [5.45, 0.33, 10.7]], "O": [[4.47, 10.21, 6.76], [10.84, 7.34, 3.79], [0.12, 1.63, 2.54], [6.87, 4.45, 10.05], [4.81, 3.08, 7.84], [6.8, 4.76, 4.72], [6.77, 1.14, 7.51], [6.01, 3.6, 2.01], [0.79, 6.75, 8.75], [7.38, 7.15, 3.15], [1.16, 2.92, 8.06], [2.18, 8.89, 2.05], [9.29, 2.56, 0.46], [2.52, 6.42, 3.57], [3.42, 8.06, 8.45], [6.13, 8.04, 5.18], [9.42, 10.84, 0.85], [1.68, 10.39, 7.69], [3.98, 5.62, 6.17], [7.2, 7.24, 10.56], [1.83, 10.48, 4.53], [8.92, 7.54, 8.21], [9.72, 10.22, 3.61], [5.57, 2.03, 5.06], [4.06, 4.14, 4.22], [8.09, 1.56, 2.84], [4.91, 6.06, 1.8], [6.14, 7.41, 7.86], [1.46, 3.82, 4.58], [10.08, 4.3, 6.58], [7.11, 9.31, 1.69], [0.71, 4.08, 0.64], [0.02, 8.65, 6.28], [9.78, 4.7, 9.38], [2.92, 8.58, 5.6], [3.55, 3.28, 0.03], [3.9, 0.94, 9.21], [9.34, 4.77, 3.8], [9.15, 1.73, 8.7], [4.86, 0.63, 1.76], [6.81, 1.78, 10.49], [2.55, 5.12, 8.89], [1.38, 8.75, 9.94], [1.42, 5.95, 6.09], [4.35, 6.38, 10.07], [4.68, 8.67, 2.93], [4.15, 9.54, 10.84], [2.91, 1.29, 5.96], [8.35, 10.16, 6.43], [6.78, 9.92, 9.68], [8.48, 2.66, 5.56], [2.12, 6.74, 0.41], [10.8, 1.08, 5.57], [8.75, 6.4, 5.76], [6.75, 10.34, 4.09], [2.77, 1.93, 2.83], [9.01, 5.27, 1.17], [7.32, 4.48, 7.26], [1.22, 0.97, 10.61], [9.63, 10.01, 9.35], [9.91, 7.97, 0.99]], "W": [[2.62, 5.16, 4.83], [8.56, 4.53, 5.37], [6.43, 8.79, 3.28], [9.56, 0.62, 2.46], [9.94, 4.19, 0.16], [2.56, 6.85, 9.57], [2.74, 10.43, 6.23]], "Zn": [[10.14, 10.21, 5.58], [10.26, 0.82, 10.09], [0.79, 8.33, 0.82], [10.63, 6.85, 5.65], [3.42, 7.17, 1.87], [3.69, 10.09, 1.88], [4.85, 1.12, 7.43], [8.05, 10.82, 8.38], [7.34, 2.52, 1.2], [6.08, 5.39, 3.08]]}}, "density": {"method": "The volume that VASP's r²SCAN+rVV10 gave after the learned potential's quench.", "known_error": "It was 4% from the measured density (root mean square) in 45 oxide glasses and dense films.", "g_per_cm3": 6.62}, "thermal_conductivity": {"method": "Calculated by the harmonic theory of Allen and Feldman, in r²SCAN+rVV10 without spin, by our plane-wave PAW DFT code. That relaxed the cell's atoms again at its volume, to 0.003 eV/Å, and found its force constants by perturbation theory, at 500 eV and Γ. They were interpolated to 4×4×4 wavevectors, with the long-ranged forces of the Born charges. A mode's diffusivity sums its couplings to the others by the heat flux, and we gave that sum's delta function a Gaussian's standard deviation of 0.95 meV, which is four spacings of the lower half of the modes. The modes have Bose–Einstein statistics, and the structure is frozen at every temperature. Anharmonicity, the long free paths of sound waves, any electrons' heat and a film's interfaces are left out.", "known_error": "It usually reads low, and it failed its check on films. For about 55 bulk oxide glasses at room temperature, it gave a median 0.8 of the measured value, and 0.65 to 1.1 for eight in ten. About a quarter of those were measured as diffusivities, which we multiplied by our own heat capacities. For 19 oxide and nitride films the median was 0.8 too, but that range was 0.5 to 1.6, and it predicted the changes between one laboratory's films no better than assuming none. In–Zn and In–Ga–Zn oxides read 0.45 to 0.75, and no oxide of Hf or Zr could be checked. Other temperatures are nearly unchecked, and the cold values can be much lower still, as Si₃N₄'s was at 100 K.", "at_300_k_w_per_m_k": 0.687, "along_x_y_and_z_at_300_k_w_per_m_k": [0.683, 0.736, 0.641], "by_temperature_w_per_m_k": {"100 K": 0.419, "150 K": 0.53, "200 K": 0.602, "250 K": 0.652, "300 K": 0.687, "400 K": 0.73, "500 K": 0.754, "600 K": 0.769}}, "dielectric_response": {"method": "Perturbation theory in r²SCAN+rVV10 by our DFT code, on a shifted 2×2×2 mesh, with the ions' part from the harmonic modes at Γ. One soft mode can dominate that part in a cell.", "known_error": "These weren't themselves checked against measurements. In 356 oxide cells both constants were a median 2% above those of a method in VASP, whose static constant erred by about 25% against measured oxides. That one was 1.6 to 1.8 times too high for five of nine films with much La or Zr, and only 0.4 to 0.6 of the four highest measured constants, those of Nb₂O₅, SrTa₂O₆, LaLuO₃ and a bismuth borate.", "electronic_dielectric_constant": 4.22, "static_dielectric_constant": 14.7, "mean_born_charges_e": {"In": 3.37, "O": -2.07, "W": 5.26, "Zn": 2.21}}, "run_times": ["r²SCAN+rVV10 relaxation, perturbation theory with a field and Allen–Feldman sums in our DFT code (98 atoms): 850 s on 16 vCPUs (Intel Xeon)."]}